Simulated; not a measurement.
{"series": "Ions by the loss of F from HfF2X2, in the gas", "what_changes": "the ligand X", "about": "These values are gathered from the members' own records, and the series may have further members that aren't given here. A pair of members is compared in the methods that have both. The methods disagree on it if two put it in opposite orders, each by more than any stated margin, and it's otherwise too close to tell if one is within that margin. Signs are counted likewise. A percentage is null where the mean size is within the margin. Agreement between methods doesn't show that they're right.", "quantities": [{"quantity": "the threshold at 0 K of dissociative attachment, with the electron on what is lost, in eV", "methods_and_checks": ["A threshold is the least energy that an electron has to bring for the parts at rest, with no barrier or resonance calculated, and a negative one means that the step gives out energy. Single points in PySCF, in a triple-zeta basis with diffuse functions (quadruple zeta for CCSD(T)), on ωB97X-D3(BJ) structures, with a shared spin–orbit shift and, unless the value is vertical, zero-point energy. A member may never have been made. Each ion has the lowest form that any start reached. Other isomers weren't searched for, and may lie lower. Thresholds of attachment aren't checked against measurements."], "members": [{"member": "e⁻ + HfCp2F2 → HfCp2F + F⁻ (X = Cp)", "ωB97M-V": 2.94, "PBE0-D3(BJ)": 2.85, "r²SCAN-D4": 2.96, "B2GP-PLYP-D3(BJ)": 2.92}, {"member": "e⁻ + HfH2F2 → HfH2F + F⁻ (X = H)", "note": "HfH2F keeps 1 imaginary mode, of up to 115i cm⁻¹, which pushing the atoms that way didn't remove.", "ωB97M-V": 3.92, "PBE0-D3(BJ)": 3.88, "r²SCAN-D4": 3.96, "B2GP-PLYP-D3(BJ)": 3.9, "CCSD(T)": 3.93}, {"member": "e⁻ + HfF2Cl2 → HfFCl2 + F⁻ (X = Cl)", "ωB97M-V": 3.55, "PBE0-D3(BJ)": 3.51, "r²SCAN-D4": 3.59, "B2GP-PLYP-D3(BJ)": 3.52, "CCSD(T)": 3.55}, {"member": "e⁻ + HfF2(NMe2)2 → HfF(NMe2)2 + F⁻ (X = NMe2, dimethylamido)", "ωB97M-V": 3.67, "PBE0-D3(BJ)": 3.56, "r²SCAN-D4": 3.62, "B2GP-PLYP-D3(BJ)": 3.62}, {"member": "e⁻ + HfF2(OH)2 → HfF(OH)2 + F⁻ (X = OH, hydroxo)", "ωB97M-V": 3.62, "PBE0-D3(BJ)": 3.54, "r²SCAN-D4": 3.61, "B2GP-PLYP-D3(BJ)": 3.57, "CCSD(T)": 3.6}], "agreement": {"margin": 0.05, "all methods": {"on_each_member's_sign": {"agree": 5, "disagree": 0}, "on_each_pair's_order": {"agree": 7, "disagree": 0, "too_close_to_tell": 3}}, "PBE0-D3(BJ) against ωB97M-V": {"on_each_member's_sign": {"agree": 5, "disagree": 0}, "on_each_pair's_order": {"agree": 7, "disagree": 0, "too_close_to_tell": 3}, "mean_difference": -0.072, "mean_absolute_difference_as_percent_of_the_mean_size": 2.0, "mean_absolute_difference_in_changes_between_members_as_percent_of_their_mean_size": 9.1}, "r²SCAN-D4 against ωB97M-V": {"on_each_member's_sign": {"agree": 5, "disagree": 0}, "on_each_pair's_order": {"agree": 7, "disagree": 0, "too_close_to_tell": 3}, "mean_difference": 0.008, "mean_absolute_difference_as_percent_of_the_mean_size": 0.9, "mean_absolute_difference_in_changes_between_members_as_percent_of_their_mean_size": 11.1}, "B2GP-PLYP-D3(BJ) against ωB97M-V": {"on_each_member's_sign": {"agree": 5, "disagree": 0}, "on_each_pair's_order": {"agree": 8, "disagree": 0, "too_close_to_tell": 2}, "mean_difference": -0.034, "mean_absolute_difference_as_percent_of_the_mean_size": 1.0, "mean_absolute_difference_in_changes_between_members_as_percent_of_their_mean_size": 4.3}, "CCSD(T) against ωB97M-V": {"on_each_member's_sign": {"agree": 3, "disagree": 0}, "on_each_pair's_order": {"agree": 2, "disagree": 0, "too_close_to_tell": 1}, "mean_difference": -0.00333, "mean_absolute_difference_as_percent_of_the_mean_size": 0.3, "mean_absolute_difference_in_changes_between_members_as_percent_of_their_mean_size": 8.1}}}, {"quantity": "the threshold at 0 K of dissociative ionisation, in eV", "methods_and_checks": ["A threshold is the least energy that an electron has to bring for the parts at rest, with no barrier or resonance calculated, and a negative one means that the step gives out energy. Single points in PySCF, in a triple-zeta basis with diffuse functions (quadruple zeta for CCSD(T)), on ωB97X-D3(BJ) structures, with a shared spin–orbit shift and, unless the value is vertical, zero-point energy. A member may never have been made. Each ion has the lowest form that any start reached. Other isomers weren't searched for, and may lie lower. The check that follows covers only the members that are marked as within it. On 16 measured thresholds of dissociative ionisation (of halomethanes, three hydrides and three carbonyls), ωB97M-V is off by a mean of 0.25 eV (2.1%), which passes the limit of 3% that was set beforehand, as do its trends."], "members": [{"member": "e⁻ + HfCp2F2 → HfCp2F⁺ + F + 2 e⁻ (X = Cp)", "ωB97M-V": 12.06, "PBE0-D3(BJ)": 11.89, "r²SCAN-D4": 12.17, "B2GP-PLYP-D3(BJ)": 12.05}, {"member": "e⁻ + HfH2F2 → HfH2F⁺ + F + 2 e⁻ (X = H)", "ωB97M-V": 14.68, "PBE0-D3(BJ)": 14.55, "r²SCAN-D4": 14.75, "B2GP-PLYP-D3(BJ)": 14.7, "CCSD(T)": 14.72}, {"member": "e⁻ + HfF2Cl2 → HfFCl2⁺ + F + 2 e⁻ (X = Cl)", "ωB97M-V": 14.74, "PBE0-D3(BJ)": 14.58, "r²SCAN-D4": 14.75, "B2GP-PLYP-D3(BJ)": 14.74, "CCSD(T)": 14.78}, {"member": "e⁻ + HfF2(NMe2)2 → HfF(NMe2)2⁺ + F + 2 e⁻ (X = NMe2, dimethylamido)", "ωB97M-V": 12.96, "PBE0-D3(BJ)": 12.76, "r²SCAN-D4": 12.92, "B2GP-PLYP-D3(BJ)": 12.89}, {"member": "e⁻ + HfF2(OH)2 → HfF(OH)2⁺ + F + 2 e⁻ (X = OH, hydroxo)", "ωB97M-V": 13.82, "PBE0-D3(BJ)": 13.67, "r²SCAN-D4": 13.83, "B2GP-PLYP-D3(BJ)": 13.84, "CCSD(T)": 13.87}], "agreement": {"margin": 0.05, "all methods": {"on_each_member's_sign": {"agree": 5, "disagree": 0}, "on_each_pair's_order": {"agree": 9, "disagree": 0, "too_close_to_tell": 1}}, "PBE0-D3(BJ) against ωB97M-V": {"on_each_member's_sign": {"agree": 5, "disagree": 0}, "on_each_pair's_order": {"agree": 9, "disagree": 0, "too_close_to_tell": 1}, "mean_difference": -0.162, "mean_absolute_difference_as_percent_of_the_mean_size": 1.2, "mean_absolute_difference_in_changes_between_members_as_percent_of_their_mean_size": 2.3}, "r²SCAN-D4 against ωB97M-V": {"on_each_member's_sign": {"agree": 5, "disagree": 0}, "on_each_pair's_order": {"agree": 9, "disagree": 0, "too_close_to_tell": 1}, "mean_difference": 0.032, "mean_absolute_difference_as_percent_of_the_mean_size": 0.4, "mean_absolute_difference_in_changes_between_members_as_percent_of_their_mean_size": 5.1}, "B2GP-PLYP-D3(BJ) against ωB97M-V": {"on_each_member's_sign": {"agree": 5, "disagree": 0}, "on_each_pair's_order": {"agree": 9, "disagree": 0, "too_close_to_tell": 1}, "mean_difference": -0.008, "mean_absolute_difference_as_percent_of_the_mean_size": 0.2, "mean_absolute_difference_in_changes_between_members_as_percent_of_their_mean_size": 3.0}, "CCSD(T) against ωB97M-V": {"on_each_member's_sign": {"agree": 3, "disagree": 0}, "on_each_pair's_order": {"agree": 3, "disagree": 0}, "mean_difference": 0.0433, "mean_absolute_difference_as_percent_of_the_mean_size": 0.3, "mean_absolute_difference_in_changes_between_members_as_percent_of_their_mean_size": 1.1}}}, {"quantity": "the threshold at 0 K of dissociative attachment, with the electron on what remains, in eV", "methods_and_checks": ["A threshold is the least energy that an electron has to bring for the parts at rest, with no barrier or resonance calculated, and a negative one means that the step gives out energy. Single points in PySCF, in a triple-zeta basis with diffuse functions (quadruple zeta for CCSD(T)), on ωB97X-D3(BJ) structures, with a shared spin–orbit shift and, unless the value is vertical, zero-point energy. A member may never have been made. Each ion has the lowest form that any start reached. Other isomers weren't searched for, and may lie lower. Thresholds of attachment aren't checked against measurements."], "members": [{"member": "e⁻ + HfCp2F2 → HfCp2F⁻ + F (X = Cp)", "ωB97M-V": 6.16, "PBE0-D3(BJ)": 5.93, "r²SCAN-D4": 6.08, "B2GP-PLYP-D3(BJ)": 6.03}, {"member": "e⁻ + HfH2F2 → HfH2F⁻ + F (X = H)", "note": "In the reference determinant of CCSD(T), HfH2F⁻ is a mixture of spins (⟨S²⟩ is 0.33, against 0.00 for a pure singlet), which makes CCSD(T) less sure.", "ωB97M-V": 6.64, "PBE0-D3(BJ)": 6.54, "r²SCAN-D4": 6.63, "B2GP-PLYP-D3(BJ)": 6.64, "CCSD(T)": 6.53}, {"member": "e⁻ + HfF2Cl2 → HfFCl2⁻ + F (X = Cl)", "ωB97M-V": 5.54, "PBE0-D3(BJ)": 5.53, "r²SCAN-D4": 5.78, "B2GP-PLYP-D3(BJ)": 5.55, "CCSD(T)": 5.46}, {"member": "e⁻ + HfF2(NMe2)2 → HfF(NMe2)2⁻ + F (X = NMe2, dimethylamido)", "ωB97M-V": 6.64, "PBE0-D3(BJ)": 6.49, "r²SCAN-D4": 6.67, "B2GP-PLYP-D3(BJ)": 6.57}, {"member": "e⁻ + HfF2(OH)2 → HfF(OH)2⁻ + F (X = OH, hydroxo)", "ωB97M-V": 6.27, "PBE0-D3(BJ)": 6.13, "r²SCAN-D4": 6.35, "B2GP-PLYP-D3(BJ)": 6.24, "CCSD(T)": 6.17}], "agreement": {"margin": 0.05, "all methods": {"on_each_member's_sign": {"agree": 5, "disagree": 0}, "on_each_pair's_order": {"agree": 9, "disagree": 0, "too_close_to_tell": 1}}, "PBE0-D3(BJ) against ωB97M-V": {"on_each_member's_sign": {"agree": 5, "disagree": 0}, "on_each_pair's_order": {"agree": 9, "disagree": 0, "too_close_to_tell": 1}, "mean_difference": -0.126, "mean_absolute_difference_as_percent_of_the_mean_size": 2.0, "mean_absolute_difference_in_changes_between_members_as_percent_of_their_mean_size": 18.3}, "r²SCAN-D4 against ωB97M-V": {"on_each_member's_sign": {"agree": 5, "disagree": 0}, "on_each_pair's_order": {"agree": 9, "disagree": 0, "too_close_to_tell": 1}, "mean_difference": 0.052, "mean_absolute_difference_as_percent_of_the_mean_size": 1.4, "mean_absolute_difference_in_changes_between_members_as_percent_of_their_mean_size": 27.2}, "B2GP-PLYP-D3(BJ) against ωB97M-V": {"on_each_member's_sign": {"agree": 5, "disagree": 0}, "on_each_pair's_order": {"agree": 9, "disagree": 0, "too_close_to_tell": 1}, "mean_difference": -0.044, "mean_absolute_difference_as_percent_of_the_mean_size": 0.8, "mean_absolute_difference_in_changes_between_members_as_percent_of_their_mean_size": 13.1}, "CCSD(T) against ωB97M-V": {"on_each_member's_sign": {"agree": 3, "disagree": 0}, "on_each_pair's_order": {"agree": 3, "disagree": 0}, "mean_difference": -0.0967, "mean_absolute_difference_as_percent_of_the_mean_size": 1.6, "mean_absolute_difference_in_changes_between_members_as_percent_of_their_mean_size": 2.7}}}]}